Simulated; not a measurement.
{"series": "A molecule breaks one of a surface atom's bonds (the etchant: HF; the surface: Si(100)-(2×1), with one H on each dimer atom; the site: 1; the bond: to *O (a back bond); the atom's end groups: F; the atom's bonds to the solid: 3; the O atoms in its back bonds: 2)", "what_changes": "the proton's relay", "about": "These values are gathered from the members' own records, and the series may have further members that aren't given here. A pair of members is compared in the methods that have both. The methods disagree on it if two put it in opposite orders, each by more than any stated margin, and it's otherwise too close to tell if one is within that margin. Signs are counted likewise. A percentage is null where the mean size is within the margin. Agreement between methods doesn't show that they're right.", "quantities": [{"quantity": "the barrier from the lowest earlier minimum on the surface to the saddle, in eV", "methods_and_checks": ["Plane-wave PAW DFT on slabs in VASP 6.6.1, with no zero-point terms. A learned potential proposed the structures, r²SCAN+rVV10 converged them, and any other method is a single point on those. Where 17 saddles from the same search were set against experiments, mostly for small molecules on silicon and metals, r²SCAN+rVV10's energy from the gas was off by 0.38 eV on average (70% of their mean size), and too low in 16. Against seven measured activation energies of eliminations from silanes, halodisilanes and germanes in the gas, r²SCAN+rVV10 with zero-point terms was off by 0.18 eV on average (8%), and missed our mark on the changes between like reactions (0.28 eV off, or about 100% of their mean size). On those molecules ωB97M-V (7%) and CCSD(T) (5%) met our marks. The highest step of one atom's removal didn't predict the measured activation energies of eight whole etches of Si and SiO₂, and missed our mark. Three of those, all by halogens or their atoms, had a stage for which no path to a stable product was found, and the other five were off by 0.8 eV on average (about 80%). These checks, and any counts of repeated searches, are from calculations in our DFT code, another code. The quickest 26 of 28 steps that were searched afresh in both codes had the same sort of outcome, though in one a search found only a part of the path. Their r²SCAN+rVV10 barriers and other energies differed by a mean 0.018 eV (under 2%), and by at most 0.05 eV but for two reaction energies (0.13 and 0.28 eV), whose searches probably found different products. The other 2 weren't compared. RPBE has no dispersion term, so can put a state that dispersion binds, as it does a large adsorbed molecule, far too high. The methods' agreement is therefore also counted without it. A value “on a cluster” is a hybrid's on the slab, corrected to the named method on a cluster that is cut from it, and so isn't independent of that hybrid's."], "members": [{"member": "H₂O", "note": "Its own record lists a doubt.", "r²SCAN+rVV10": 0.7, "CCSD(T) on a cluster": 0.9, "HSE06-D3(BJ)": 0.82, "rev-vdW-DF2": 0.69, "RPBE": 0.84, "ωB97M-V on a cluster": 0.77}, {"member": "none", "note": "Its own record lists a doubt.", "r²SCAN+rVV10": 0.88, "CCSD(T) on a cluster": 1.09, "HSE06-D3(BJ)": 0.99, "rev-vdW-DF2": 0.82, "RPBE": 0.96, "ωB97M-V on a cluster": 0.95}], "agreement": {"margin": 0.03, "all methods but CCSD(T) on a cluster and RPBE and ωB97M-V on a cluster": {"on_each_member's_sign": {"agree": 2, "disagree": 0}, "on_each_pair's_order": {"agree": 1, "disagree": 0}}, "all methods": {"on_each_member's_sign": {"agree": 2, "disagree": 0}, "on_each_pair's_order": {"agree": 1, "disagree": 0}}, "HSE06-D3(BJ) against r²SCAN+rVV10": {"on_each_member's_sign": {"agree": 2, "disagree": 0}, "on_each_pair's_order": {"agree": 1, "disagree": 0}, "mean_difference": 0.115, "mean_absolute_difference_as_percent_of_the_mean_size": 14.6, "mean_absolute_difference_in_changes_between_members_as_percent_of_their_mean_size": 5.6}, "rev-vdW-DF2 against r²SCAN+rVV10": {"on_each_member's_sign": {"agree": 2, "disagree": 0}, "on_each_pair's_order": {"agree": 1, "disagree": 0}, "mean_difference": -0.035, "mean_absolute_difference_as_percent_of_the_mean_size": 4.4, "mean_absolute_difference_in_changes_between_members_as_percent_of_their_mean_size": 27.8}, "CCSD(T) on a cluster against r²SCAN+rVV10": {"on_each_member's_sign": {"agree": 2, "disagree": 0}, "on_each_pair's_order": {"agree": 1, "disagree": 0}, "mean_difference": 0.205, "mean_absolute_difference_as_percent_of_the_mean_size": 25.9, "mean_absolute_difference_in_changes_between_members_as_percent_of_their_mean_size": 5.6}, "RPBE against r²SCAN+rVV10": {"on_each_member's_sign": {"agree": 2, "disagree": 0}, "on_each_pair's_order": {"agree": 1, "disagree": 0}, "mean_difference": 0.11, "mean_absolute_difference_as_percent_of_the_mean_size": 13.9, "mean_absolute_difference_in_changes_between_members_as_percent_of_their_mean_size": 33.3}, "ωB97M-V on a cluster against r²SCAN+rVV10": {"on_each_member's_sign": {"agree": 2, "disagree": 0}, "on_each_pair's_order": {"agree": 1, "disagree": 0}, "mean_difference": 0.07, "mean_absolute_difference_as_percent_of_the_mean_size": 8.9, "mean_absolute_difference_in_changes_between_members_as_percent_of_their_mean_size": 0.0}}}, {"quantity": "the largest rise on the whole way from the reactants to the products, any desorption included, in eV", "methods_and_checks": ["Plane-wave PAW DFT on slabs in VASP 6.6.1, with no zero-point terms. A learned potential proposed the structures, r²SCAN+rVV10 converged them, and any other method is a single point on those. Where 17 saddles from the same search were set against experiments, mostly for small molecules on silicon and metals, r²SCAN+rVV10's energy from the gas was off by 0.38 eV on average (70% of their mean size), and too low in 16. Against seven measured activation energies of eliminations from silanes, halodisilanes and germanes in the gas, r²SCAN+rVV10 with zero-point terms was off by 0.18 eV on average (8%), and missed our mark on the changes between like reactions (0.28 eV off, or about 100% of their mean size). On those molecules ωB97M-V (7%) and CCSD(T) (5%) met our marks. The highest step of one atom's removal didn't predict the measured activation energies of eight whole etches of Si and SiO₂, and missed our mark. Three of those, all by halogens or their atoms, had a stage for which no path to a stable product was found, and the other five were off by 0.8 eV on average (about 80%). These checks, and any counts of repeated searches, are from calculations in our DFT code, another code. The quickest 26 of 28 steps that were searched afresh in both codes had the same sort of outcome, though in one a search found only a part of the path. Their r²SCAN+rVV10 barriers and other energies differed by a mean 0.018 eV (under 2%), and by at most 0.05 eV but for two reaction energies (0.13 and 0.28 eV), whose searches probably found different products. The other 2 weren't compared. RPBE has no dispersion term, so can put a state that dispersion binds, as it does a large adsorbed molecule, far too high. The methods' agreement is therefore also counted without it. A value “on a cluster” is a hybrid's on the slab, corrected to the named method on a cluster that is cut from it, and so isn't independent of that hybrid's."], "members": [{"member": "H₂O", "note": "Its own record lists a doubt.", "r²SCAN+rVV10": 0.7, "CCSD(T) on a cluster": 0.9, "HSE06-D3(BJ)": 0.82, "rev-vdW-DF2": 0.69, "RPBE": 0.84, "ωB97M-V on a cluster": 0.77}, {"member": "none", "note": "Its own record lists a doubt.", "r²SCAN+rVV10": 0.88, "CCSD(T) on a cluster": 1.09, "HSE06-D3(BJ)": 0.99, "rev-vdW-DF2": 0.82, "RPBE": 0.96, "ωB97M-V on a cluster": 0.95}], "agreement": {"margin": 0.03, "all methods but CCSD(T) on a cluster and RPBE and ωB97M-V on a cluster": {"on_each_member's_sign": {"agree": 2, "disagree": 0}, "on_each_pair's_order": {"agree": 1, "disagree": 0}}, "all methods": {"on_each_member's_sign": {"agree": 2, "disagree": 0}, "on_each_pair's_order": {"agree": 1, "disagree": 0}}, "HSE06-D3(BJ) against r²SCAN+rVV10": {"on_each_member's_sign": {"agree": 2, "disagree": 0}, "on_each_pair's_order": {"agree": 1, "disagree": 0}, "mean_difference": 0.115, "mean_absolute_difference_as_percent_of_the_mean_size": 14.6, "mean_absolute_difference_in_changes_between_members_as_percent_of_their_mean_size": 5.6}, "rev-vdW-DF2 against r²SCAN+rVV10": {"on_each_member's_sign": {"agree": 2, "disagree": 0}, "on_each_pair's_order": {"agree": 1, "disagree": 0}, "mean_difference": -0.035, "mean_absolute_difference_as_percent_of_the_mean_size": 4.4, "mean_absolute_difference_in_changes_between_members_as_percent_of_their_mean_size": 27.8}, "CCSD(T) on a cluster against r²SCAN+rVV10": {"on_each_member's_sign": {"agree": 2, "disagree": 0}, "on_each_pair's_order": {"agree": 1, "disagree": 0}, "mean_difference": 0.205, "mean_absolute_difference_as_percent_of_the_mean_size": 25.9, "mean_absolute_difference_in_changes_between_members_as_percent_of_their_mean_size": 5.6}, "RPBE against r²SCAN+rVV10": {"on_each_member's_sign": {"agree": 2, "disagree": 0}, "on_each_pair's_order": {"agree": 1, "disagree": 0}, "mean_difference": 0.11, "mean_absolute_difference_as_percent_of_the_mean_size": 13.9, "mean_absolute_difference_in_changes_between_members_as_percent_of_their_mean_size": 33.3}, "ωB97M-V on a cluster against r²SCAN+rVV10": {"on_each_member's_sign": {"agree": 2, "disagree": 0}, "on_each_pair's_order": {"agree": 1, "disagree": 0}, "mean_difference": 0.07, "mean_absolute_difference_as_percent_of_the_mean_size": 8.9, "mean_absolute_difference_in_changes_between_members_as_percent_of_their_mean_size": 0.0}}}, {"quantity": "the saddle's energy from the gas, in eV", "methods_and_checks": ["Plane-wave PAW DFT on slabs in VASP 6.6.1, with no zero-point terms. A learned potential proposed the structures, r²SCAN+rVV10 converged them, and any other method is a single point on those. Where 17 saddles from the same search were set against experiments, mostly for small molecules on silicon and metals, r²SCAN+rVV10's energy from the gas was off by 0.38 eV on average (70% of their mean size), and too low in 16. Against seven measured activation energies of eliminations from silanes, halodisilanes and germanes in the gas, r²SCAN+rVV10 with zero-point terms was off by 0.18 eV on average (8%), and missed our mark on the changes between like reactions (0.28 eV off, or about 100% of their mean size). On those molecules ωB97M-V (7%) and CCSD(T) (5%) met our marks. The highest step of one atom's removal didn't predict the measured activation energies of eight whole etches of Si and SiO₂, and missed our mark. Three of those, all by halogens or their atoms, had a stage for which no path to a stable product was found, and the other five were off by 0.8 eV on average (about 80%). These checks, and any counts of repeated searches, are from calculations in our DFT code, another code. The quickest 26 of 28 steps that were searched afresh in both codes had the same sort of outcome, though in one a search found only a part of the path. Their r²SCAN+rVV10 barriers and other energies differed by a mean 0.018 eV (under 2%), and by at most 0.05 eV but for two reaction energies (0.13 and 0.28 eV), whose searches probably found different products. The other 2 weren't compared. RPBE has no dispersion term, so can put a state that dispersion binds, as it does a large adsorbed molecule, far too high. The methods' agreement is therefore also counted without it. A value “on a cluster” is a hybrid's on the slab, corrected to the named method on a cluster that is cut from it, and so isn't independent of that hybrid's."], "members": [{"member": "H₂O", "note": "Its own record lists a doubt.", "r²SCAN+rVV10": -0.21, "CCSD(T) on a cluster": 0.18, "HSE06-D3(BJ)": 0.02, "rev-vdW-DF2": -0.14, "RPBE": 0.66, "ωB97M-V on a cluster": 0.0}, {"member": "none", "note": "Its own record lists a doubt.", "r²SCAN+rVV10": 0.47, "CCSD(T) on a cluster": 0.77, "HSE06-D3(BJ)": 0.64, "rev-vdW-DF2": 0.44, "RPBE": 0.89, "ωB97M-V on a cluster": 0.62}], "agreement": {"margin": 0.03, "all methods but CCSD(T) on a cluster and RPBE and ωB97M-V on a cluster": {"on_each_member's_sign": {"agree": 1, "disagree": 0, "too_close_to_tell": 1}, "on_each_pair's_order": {"agree": 1, "disagree": 0}}, "all methods": {"on_each_member's_sign": {"agree": 1, "disagree": 1}, "on_each_pair's_order": {"agree": 1, "disagree": 0}}, "HSE06-D3(BJ) against r²SCAN+rVV10": {"on_each_member's_sign": {"agree": 1, "disagree": 0, "too_close_to_tell": 1}, "on_each_pair's_order": {"agree": 1, "disagree": 0}, "mean_difference": 0.2, "mean_absolute_difference_as_percent_of_the_mean_size": 58.8, "mean_absolute_difference_in_changes_between_members_as_percent_of_their_mean_size": 8.8}, "rev-vdW-DF2 against r²SCAN+rVV10": {"on_each_member's_sign": {"agree": 2, "disagree": 0}, "on_each_pair's_order": {"agree": 1, "disagree": 0}, "mean_difference": 0.02, "mean_absolute_difference_as_percent_of_the_mean_size": 14.7, "mean_absolute_difference_in_changes_between_members_as_percent_of_their_mean_size": 14.7}, "CCSD(T) on a cluster against r²SCAN+rVV10": {"on_each_member's_sign": {"agree": 1, "disagree": 1}, "on_each_pair's_order": {"agree": 1, "disagree": 0}, "mean_difference": 0.345, "mean_absolute_difference_as_percent_of_the_mean_size": 101.5, "mean_absolute_difference_in_changes_between_members_as_percent_of_their_mean_size": 13.2}, "RPBE against r²SCAN+rVV10": {"on_each_member's_sign": {"agree": 1, "disagree": 1}, "on_each_pair's_order": {"agree": 1, "disagree": 0}, "mean_difference": 0.645, "mean_absolute_difference_as_percent_of_the_mean_size": 189.7, "mean_absolute_difference_in_changes_between_members_as_percent_of_their_mean_size": 66.2}, "ωB97M-V on a cluster against r²SCAN+rVV10": {"on_each_member's_sign": {"agree": 1, "disagree": 0, "too_close_to_tell": 1}, "on_each_pair's_order": {"agree": 1, "disagree": 0}, "mean_difference": 0.18, "mean_absolute_difference_as_percent_of_the_mean_size": 52.9, "mean_absolute_difference_in_changes_between_members_as_percent_of_their_mean_size": 8.8}}}, {"quantity": "the adsorption energy, in eV", "methods_and_checks": ["Plane-wave PAW DFT on slabs in VASP 6.6.1, with no zero-point terms. A learned potential proposed the structures, r²SCAN+rVV10 converged them, and any other method is a single point on those. Where 17 saddles from the same search were set against experiments, mostly for small molecules on silicon and metals, r²SCAN+rVV10's energy from the gas was off by 0.38 eV on average (70% of their mean size), and too low in 16. Against seven measured activation energies of eliminations from silanes, halodisilanes and germanes in the gas, r²SCAN+rVV10 with zero-point terms was off by 0.18 eV on average (8%), and missed our mark on the changes between like reactions (0.28 eV off, or about 100% of their mean size). On those molecules ωB97M-V (7%) and CCSD(T) (5%) met our marks. The highest step of one atom's removal didn't predict the measured activation energies of eight whole etches of Si and SiO₂, and missed our mark. Three of those, all by halogens or their atoms, had a stage for which no path to a stable product was found, and the other five were off by 0.8 eV on average (about 80%). These checks, and any counts of repeated searches, are from calculations in our DFT code, another code. The quickest 26 of 28 steps that were searched afresh in both codes had the same sort of outcome, though in one a search found only a part of the path. Their r²SCAN+rVV10 barriers and other energies differed by a mean 0.018 eV (under 2%), and by at most 0.05 eV but for two reaction energies (0.13 and 0.28 eV), whose searches probably found different products. The other 2 weren't compared. RPBE has no dispersion term, so can put a state that dispersion binds, as it does a large adsorbed molecule, far too high. The methods' agreement is therefore also counted without it. A value “on a cluster” is a hybrid's on the slab, corrected to the named method on a cluster that is cut from it, and so isn't independent of that hybrid's."], "members": [{"member": "H₂O", "note": "Its own record lists a doubt.", "r²SCAN+rVV10": -0.91, "CCSD(T) on a cluster": -0.71, "HSE06-D3(BJ)": -0.8, "rev-vdW-DF2": -0.83, "RPBE": -0.18, "ωB97M-V on a cluster": -0.77}, {"member": "none", "note": "Its own record lists a doubt.", "r²SCAN+rVV10": -0.41, "CCSD(T) on a cluster": -0.32, "HSE06-D3(BJ)": -0.35, "rev-vdW-DF2": -0.38, "RPBE": -0.06, "ωB97M-V on a cluster": -0.33}], "agreement": {"margin": 0.03, "all methods but CCSD(T) on a cluster and RPBE and ωB97M-V on a cluster": {"on_each_member's_sign": {"agree": 2, "disagree": 0}, "on_each_pair's_order": {"agree": 1, "disagree": 0}}, "all methods": {"on_each_member's_sign": {"agree": 2, "disagree": 0}, "on_each_pair's_order": {"agree": 1, "disagree": 0}}, "HSE06-D3(BJ) against r²SCAN+rVV10": {"on_each_member's_sign": {"agree": 2, "disagree": 0}, "on_each_pair's_order": {"agree": 1, "disagree": 0}, "mean_difference": 0.085, "mean_absolute_difference_as_percent_of_the_mean_size": 12.9, "mean_absolute_difference_in_changes_between_members_as_percent_of_their_mean_size": 10.0}, "rev-vdW-DF2 against r²SCAN+rVV10": {"on_each_member's_sign": {"agree": 2, "disagree": 0}, "on_each_pair's_order": {"agree": 1, "disagree": 0}, "mean_difference": 0.055, "mean_absolute_difference_as_percent_of_the_mean_size": 8.3, "mean_absolute_difference_in_changes_between_members_as_percent_of_their_mean_size": 10.0}, "CCSD(T) on a cluster against r²SCAN+rVV10": {"on_each_member's_sign": {"agree": 2, "disagree": 0}, "on_each_pair's_order": {"agree": 1, "disagree": 0}, "mean_difference": 0.145, "mean_absolute_difference_as_percent_of_the_mean_size": 22.0, "mean_absolute_difference_in_changes_between_members_as_percent_of_their_mean_size": 22.0}, "RPBE against r²SCAN+rVV10": {"on_each_member's_sign": {"agree": 2, "disagree": 0}, "on_each_pair's_order": {"agree": 1, "disagree": 0}, "mean_difference": 0.54, "mean_absolute_difference_as_percent_of_the_mean_size": 81.8, "mean_absolute_difference_in_changes_between_members_as_percent_of_their_mean_size": 76.0}, "ωB97M-V on a cluster against r²SCAN+rVV10": {"on_each_member's_sign": {"agree": 2, "disagree": 0}, "on_each_pair's_order": {"agree": 1, "disagree": 0}, "mean_difference": 0.11, "mean_absolute_difference_as_percent_of_the_mean_size": 16.7, "mean_absolute_difference_in_changes_between_members_as_percent_of_their_mean_size": 12.0}}}, {"quantity": "the reaction energy, in eV", "methods_and_checks": ["Plane-wave PAW DFT on slabs in VASP 6.6.1, with no zero-point terms. A learned potential proposed the structures, r²SCAN+rVV10 converged them, and any other method is a single point on those. Where 17 saddles from the same search were set against experiments, mostly for small molecules on silicon and metals, r²SCAN+rVV10's energy from the gas was off by 0.38 eV on average (70% of their mean size), and too low in 16. Against seven measured activation energies of eliminations from silanes, halodisilanes and germanes in the gas, r²SCAN+rVV10 with zero-point terms was off by 0.18 eV on average (8%), and missed our mark on the changes between like reactions (0.28 eV off, or about 100% of their mean size). On those molecules ωB97M-V (7%) and CCSD(T) (5%) met our marks. The highest step of one atom's removal didn't predict the measured activation energies of eight whole etches of Si and SiO₂, and missed our mark. Three of those, all by halogens or their atoms, had a stage for which no path to a stable product was found, and the other five were off by 0.8 eV on average (about 80%). These checks, and any counts of repeated searches, are from calculations in our DFT code, another code. The quickest 26 of 28 steps that were searched afresh in both codes had the same sort of outcome, though in one a search found only a part of the path. Their r²SCAN+rVV10 barriers and other energies differed by a mean 0.018 eV (under 2%), and by at most 0.05 eV but for two reaction energies (0.13 and 0.28 eV), whose searches probably found different products. The other 2 weren't compared. RPBE has no dispersion term, so can put a state that dispersion binds, as it does a large adsorbed molecule, far too high. The methods' agreement is therefore also counted without it. A value “on a cluster” is a hybrid's on the slab, corrected to the named method on a cluster that is cut from it, and so isn't independent of that hybrid's. A relay comes back unchanged, so it can't change this energy. Any differences here only show which forms of the surface and the product each case's search found."], "members": [{"member": "H₂O", "note": "Its own record lists a doubt.", "r²SCAN+rVV10": -0.62, "CCSD(T) on a cluster": -0.41, "HSE06-D3(BJ)": -0.43, "rev-vdW-DF2": -0.58, "RPBE": -0.25, "ωB97M-V on a cluster": -0.48}, {"member": "none", "note": "Its own record lists a doubt.", "r²SCAN+rVV10": -0.62, "CCSD(T) on a cluster": -0.41, "HSE06-D3(BJ)": -0.42, "rev-vdW-DF2": -0.58, "RPBE": -0.25, "ωB97M-V on a cluster": -0.48}], "agreement": {"margin": 0.03, "all methods but CCSD(T) on a cluster and RPBE and ωB97M-V on a cluster": {"on_each_member's_sign": {"agree": 2, "disagree": 0}, "on_each_pair's_order": {"agree": 0, "disagree": 0, "too_close_to_tell": 1}}, "all methods": {"on_each_member's_sign": {"agree": 2, "disagree": 0}, "on_each_pair's_order": {"agree": 0, "disagree": 0, "too_close_to_tell": 1}}, "HSE06-D3(BJ) against r²SCAN+rVV10": {"on_each_member's_sign": {"agree": 2, "disagree": 0}, "on_each_pair's_order": {"agree": 0, "disagree": 0, "too_close_to_tell": 1}, "mean_difference": 0.195, "mean_absolute_difference_as_percent_of_the_mean_size": 31.5, "mean_absolute_difference_in_changes_between_members_as_percent_of_their_mean_size": null}, "rev-vdW-DF2 against r²SCAN+rVV10": {"on_each_member's_sign": {"agree": 2, "disagree": 0}, "on_each_pair's_order": {"agree": 0, "disagree": 0, "too_close_to_tell": 1}, "mean_difference": 0.04, "mean_absolute_difference_as_percent_of_the_mean_size": 6.5, "mean_absolute_difference_in_changes_between_members_as_percent_of_their_mean_size": null}, "CCSD(T) on a cluster against r²SCAN+rVV10": {"on_each_member's_sign": {"agree": 2, "disagree": 0}, "on_each_pair's_order": {"agree": 0, "disagree": 0, "too_close_to_tell": 1}, "mean_difference": 0.21, "mean_absolute_difference_as_percent_of_the_mean_size": 33.9, "mean_absolute_difference_in_changes_between_members_as_percent_of_their_mean_size": null}, "RPBE against r²SCAN+rVV10": {"on_each_member's_sign": {"agree": 2, "disagree": 0}, "on_each_pair's_order": {"agree": 0, "disagree": 0, "too_close_to_tell": 1}, "mean_difference": 0.37, "mean_absolute_difference_as_percent_of_the_mean_size": 59.7, "mean_absolute_difference_in_changes_between_members_as_percent_of_their_mean_size": null}, "ωB97M-V on a cluster against r²SCAN+rVV10": {"on_each_member's_sign": {"agree": 2, "disagree": 0}, "on_each_pair's_order": {"agree": 0, "disagree": 0, "too_close_to_tell": 1}, "mean_difference": 0.14, "mean_absolute_difference_as_percent_of_the_mean_size": 22.6, "mean_absolute_difference_in_changes_between_members_as_percent_of_their_mean_size": null}}}]}